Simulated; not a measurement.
{"subject": "Segregation of Ta in place of Si to the coincidence interface of tetragonal MoSi2(110) with Ti-terminated TiN(111)", "series": ["Guests in place of Si at the coincidence interface of tetragonal MoSi2(110) with Ti-terminated TiN(111), in which the guest changes", "Ta in place of Si at the interfaces of MoSi2 (C11b), in which the other material or the faces that meet changes"], "method": "Plane-wave PAW r²SCAN, at a cutoff of 510 eV, with no spin–orbit coupling, zero-point energy or entropy. The periodic cell has 135 sites and one guest for every 0.71 nm² of the interface, 9.0 Å from its images. Its size is fixed, and its second interface, whose atoms are held, is 13.6 Å away across the MoSi2. The learned potential PET-MAD proposed forms at the interface from 63 starts. r²SCAN relaxed 7 of those forms, mostly the likeliest to be lowest. The perfect crystal, in a cell of 81 sites, was searched likewise. Throughout, the perfect crystal included, the guest replaces one Si atom. It may prefer another sort of site, which isn't compared here. A guest beside a vacancy wasn't tried, and a large one may lie lower there. Nor was it tried on the sites of the TiN or inside that, where it may lie lower. Relaxations ran to 0.015 eV/Å, looser than the program's default, on 6 k-points with a Gaussian smearing of 0.25 eV. Each energy is a single point on 35 k-points, at a smearing of 0.15 eV, with a search for lower electronic states, extrapolated to no smearing. In those the program solves a few k-points and interpolates to the rest, which isn't its default, and the search's trials take a coarser mesh. The other cells' meshes are about as dense. The other methods are such single points on r²SCAN's lowest structures, scaled to their own volume of MoSi2: PBEsol (480 eV, lengths × 0.9978) and RPBE (480 eV, lengths × 1.0101). Neighbours are an element's atoms up to 1.25 times as far as its nearest. A segregation energy is a form's energy less that of the guest's lowest form in the perfect crystal, so a negative one means that the interface binds it. The perfect crystal's lowest form was also relaxed in r²SCAN in a cell of 432 sites. That changes its lowest energy by -0.09 eV in r²SCAN, -0.08 eV in PBEsol and -0.08 eV in RPBE, and the segregation energies count from there. Whether the guest would dissolve or precipitate isn't tested.", "known_errors": "In our tests on 6 cases at interfaces, twice the area moved the lowest segregation energy by 0.04 eV on average (8% of the mean size, and at most 0.11 eV), and the change in the work of separation by 0.07 eV on average (8% of the mean size, and at most 0.18 eV). Harder searches on other potentials found a form over 0.05 eV lower, in the bulk or at the interface, in none of 20 random cases, and on the faces in 4 of 20. None of those tests had a compound wire or SiO2. In MoSi2 and WSi2 a defect's energy can converge slowly with the cell's size. So a weak binding's sign may differ at a lower coverage. ", "lab_check": "Too few measurements could be compared to pass or fail our segregation energies at interfaces. Against the only one, a loosely measured enthalpy at Al's interface with Al₂O₃, r²SCAN bound the guest too weakly, by 57% of the measured size.", "clean_interface": {"method": "r²SCAN", "surface_cells_of_wire_and_partner": [4, 9], "angle_between_their_shortest_lattice_vectors_deg": 0.1, "wire_strain_percent": 0, "partner_principal_strains_percent": [0.9, 0.6], "wire_thickness_A": 13.6, "partner_thickness_A": 9.6, "wire_atoms_in_a_full_layer": 12, "wire_atoms_added_at_the_interface": 0, "wires_outer_layers": [{"atoms": 12, "spacing_from_the_partners_first_layer_A": 2.34}], "pairs_across_the_interface": {"Mo-N": {"shortest_A": 3.6}, "Mo-Ti": {"shortest_A": 2.52, "within_3.77_A": {"pairs_per_nm2": 24.0, "mean_A": 3.26}}, "Si-N": {"shortest_A": 3.49}, "Si-Ti": {"shortest_A": 2.47, "within_3.25_A": {"pairs_per_nm2": 19.8, "mean_A": 2.66}}}, "work_of_separation_J_m2": 4.33, "work_of_parting_one_layer_within_the_wire_J_m2": 3.93, "found_by": "learned potentials' searches over translations and the number of the wire's formula units, with the lowest forms relaxed in r²SCAN. The orientation and termination were chosen, and the interface was kept sharp."}, "in_the_perfect_crystal": [{"form": "in place of Si", "r²SCAN": {"site_without_the_guest": {"neighbours": "9 Si at a mean 2.88 Å and 5 Mo at a mean 2.60 Å", "Voronoi_volume_A3": 13.4}, "guest_to_neighbours_A": {"Mo": [2.64, 2.66, 2.67, 2.67, 2.67], "Si": [2.65, 2.69, 2.69, 2.69, 2.69, 3.18, 3.19, 3.19, 3.19]}, "guest_Voronoi_volume_A3": 14.2, "largest_move_of_the_host_A": 0.07, "guest_Bader_charge_e": 1.05, "guest_Hirshfeld_moment_muB": 0.0}, "PBEsol": {"guest_Hirshfeld_moment_muB": 0.0}, "RPBE": {"guest_Hirshfeld_moment_muB": 0.0}}], "at_the_interface": [{"form": "in place of Si, 1.1 Å from the plane", "such_places_per_nm2": 2.82, "r²SCAN": {"site_without_the_guest": {"neighbours": "4 Mo at a mean 2.62 Å, 5 Si at a mean 2.76 Å, 2 Ti at a mean 2.71 Å and 3 N at a mean 3.94 Å", "Voronoi_volume_A3": 14.2}, "guest_to_neighbours_A": {"Mo": [2.63, 2.66, 2.71, 2.71], "Si": [2.65, 2.65, 2.71, 2.72, 3.1], "Ti": [2.81, 2.83, 3.47], "N": [3.61, 4.13, 4.14]}, "guest_Voronoi_volume_A3": 15.0, "largest_move_of_the_host_A": 0.15, "guest_Bader_charge_e": 0.47, "guest_Hirshfeld_moment_muB": 0.0, "segregation_energy_eV": -1.12}, "PBEsol": {"guest_Hirshfeld_moment_muB": 0.0}, "RPBE": {"guest_Hirshfeld_moment_muB": 0.0}}, {"form": "in place of Si, 1.1 Å from the plane", "such_places_per_nm2": 2.82, "r²SCAN": {"site_without_the_guest": {"neighbours": "4 Si at a mean 2.64 Å, 4 Mo at a mean 2.63 Å and 3 Ti at a mean 2.89 Å", "Voronoi_volume_A3": 14.1}, "guest_to_neighbours_A": {"Si": [2.62, 2.62, 2.69, 2.72, 3.13], "Mo": [2.65, 2.66, 2.69, 2.72], "Ti": [2.81, 2.82, 3.43, 3.51], "N": [3.58, 4.18, 4.2]}, "guest_Voronoi_volume_A3": 15.0, "largest_move_of_the_host_A": 0.18, "guest_Bader_charge_e": 0.47, "guest_Hirshfeld_moment_muB": 0.0, "segregation_energy_eV": -1.08}}, {"form": "in place of Si, 1.1 Å from the plane (the roomiest site)", "such_places_per_nm2": 1.41, "r²SCAN": {"site_without_the_guest": {"neighbours": "4 Mo at a mean 2.62 Å, 6 Si at a mean 2.85 Å, 3 Ti at a mean 2.91 Å and 3 N at a mean 3.94 Å", "Voronoi_volume_A3": 14.2}, "guest_to_neighbours_A": {"Mo": [2.63, 2.65, 2.65, 2.76], "Si": [2.66, 2.68, 2.68, 2.68, 3.19, 3.19], "Ti": [2.84, 2.84, 3.47, 3.49], "N": [3.63, 4.17, 4.17]}, "guest_Voronoi_volume_A3": 15.1, "largest_move_of_the_host_A": 0.13, "guest_Bader_charge_e": 0.52, "guest_Hirshfeld_moment_muB": 0.0, "segregation_energy_eV": -1.01}}, {"form": "in place of Si, 1.1 Å from the plane", "such_places_per_nm2": 1.41, "r²SCAN": {"site_without_the_guest": {"neighbours": "4 Si at a mean 2.66 Å, 4 Mo at a mean 2.63 Å and 3 Ti at a mean 2.88 Å", "Voronoi_volume_A3": 14.2}, "guest_to_neighbours_A": {"Mo": [2.65, 2.65, 2.66, 2.78], "Si": [2.65, 2.66, 2.66, 2.68, 3.21, 3.22], "Ti": [2.83, 2.83, 3.44, 3.47], "N": [3.59, 4.19, 4.19]}, "guest_Voronoi_volume_A3": 15.0, "largest_move_of_the_host_A": 0.17, "guest_Bader_charge_e": 0.51, "guest_Hirshfeld_moment_muB": 0.0, "segregation_energy_eV": -1.01}}, {"form": "in place of Si, 3.4 Å from the plane", "such_places_per_nm2": 1.41, "r²SCAN": {"site_without_the_guest": {"neighbours": "5 Mo at a mean 2.61 Å and 5 Si at a mean 2.64 Å", "Voronoi_volume_A3": 13.6}, "guest_off_that_site_A": 0.4, "guest_to_neighbours_A": {"Mo": [2.6, 2.63, 2.73, 2.73, 3.07], "Si": [2.62, 2.66, 2.66, 2.75, 2.92, 2.92, 2.96]}, "guest_Voronoi_volume_A3": 14.8, "largest_move_of_the_host_A": 0.36, "guest_Bader_charge_e": 0.96, "guest_Hirshfeld_moment_muB": 0.0, "segregation_energy_eV": -0.35}}, {"form": "in place of Si, 3.4 Å from the plane", "such_places_per_nm2": 1.41, "r²SCAN": {"site_without_the_guest": {"neighbours": "5 Mo at a mean 2.61 Å and 5 Si at a mean 2.63 Å", "Voronoi_volume_A3": 13.5}, "guest_to_neighbours_A": {"Mo": [2.6, 2.62, 2.68, 2.68, 2.86], "Si": [2.66, 2.67, 2.67, 2.68, 2.85, 3.13, 3.13]}, "guest_Voronoi_volume_A3": 14.6, "largest_move_of_the_host_A": 0.23, "guest_Bader_charge_e": 0.98, "guest_Hirshfeld_moment_muB": 0.0, "segregation_energy_eV": -0.28}}, {"form": "in place of Si, 1.4 Å from the plane (the tightest site)", "such_places_per_nm2": 1.41, "r²SCAN": {"site_without_the_guest": {"neighbours": "4 Mo at a mean 2.58 Å, 6 Si at a mean 2.70 Å and 1 Ti at a mean 2.47 Å", "Voronoi_volume_A3": 12.9}, "guest_to_neighbours_A": {"Ti": [2.57], "Mo": [2.6, 2.7, 2.7, 2.7], "Si": [2.63, 2.63, 2.63, 2.67, 3.15, 3.15]}, "guest_Voronoi_volume_A3": 14.8, "largest_move_of_the_host_A": 0.29, "guest_Bader_charge_e": 0.59, "guest_Hirshfeld_moment_muB": 0.0, "segregation_energy_eV": -0.03}}], "lowest_form": {"segregation_energy_eV": {"r²SCAN": -1.12, "PBEsol": -1.17, "RPBE": -1.06}, "agreement": "The methods agree on the sign. In r²SCAN, PBEsol and RPBE the interface binds the guest. They span 0.11 eV, or 9% of the largest."}, "cohesion": {"method": "The cell is parted between its two materials by 13 Å of vacuum, with a dipole correction, and relaxed. The change in the work of separation is the guest's energy on the faces less that in its lowest form at the interface (Rice and Wang's measure), so a positive one strengthens it and a negative one embrittles it. This is ideal brittle parting, with no plasticity, and it matters only as far as the guest gathers there. r²SCAN relaxed 4 of the potential's forms on the faces. The two materials stay joined at the cell's second interface.", "lab_check": "This sort missed its lab check, of the sign of a guest's effect on adhesion. With the guest in the lowest form that counted on either face, r²SCAN (in some cases r²SCAN+rVV10) had the right sign in 12 of 13 cases where it lowers a measured adhesion, and in 6 of 11 where it raises one (3 of 11 before we found values on oxides' faces unsound, and stopped counting them). With the guest kept on the wire's face those were 9 of 13 and 9 of 11. Most of the measurements are loose, and a bare face can be far more reactive than a real one.", "doubts": ["Some of these results are doubtful; see the notes after them."], "with_the_guest_on_the_face_of_the_wire": {"form": "in place of Si, in the outermost plane of the face of MoSi2", "r²SCAN": {"site_without_the_guest": {"neighbours": "4 Si at a mean 2.61 Å and 4 Mo at a mean 2.61 Å"}, "guest_to_neighbours_A": {"Si": [2.6, 2.66, 2.66, 2.71, 3.24, 3.24], "Mo": [2.66, 2.68, 2.68, 2.72]}, "largest_move_of_the_host_A": 0.18, "guest_Bader_charge_e": 0.94, "guest_Hirshfeld_moment_muB": 0.0, "change_in_work_function_eV": 0.29, "segregation_energy_eV": -2.1}, "PBEsol": {"guest_Hirshfeld_moment_muB": 0.0}, "RPBE": {"guest_Hirshfeld_moment_muB": 0.0}, "change_in_work_of_separation_eV_per_guest": {"r²SCAN": -0.98, "PBEsol": -0.87, "RPBE": -0.92}, "at_this_coverage": {"r²SCAN": {"J_m2": -0.22, "percent_of_the_clean_work": -5.1}}, "agreement": "The methods agree on the sign. In r²SCAN, PBEsol and RPBE it lowers the work of separation of the interface. They span 0.11 eV, or 11% of the largest."}, "with_the_guest_on_the_face_of_the_other_material": {"form": "2.0 Å beyond the outermost plane of the face of TiN, with one Si site left empty on the other face", "r²SCAN": {"site_without_the_guest": {"neighbours": "4 Si at a mean 2.61 Å and 4 Mo at a mean 2.61 Å"}, "guest_to_neighbours_A": {"Ti": [2.61, 2.62, 2.62], "N": [3.59, 3.6, 3.61]}, "largest_move_of_the_host_A": 0.07, "guest_Bader_charge_e": -0.73, "guest_Hirshfeld_moment_muB": 1.82, "change_in_work_function_eV": -0.74, "segregation_energy_eV": 0.86}, "PBEsol": {"guest_Hirshfeld_moment_muB": 1.55}, "RPBE": {"guest_Hirshfeld_moment_muB": 1.7}, "change_in_work_of_separation_eV_per_guest": {"r²SCAN": 1.98, "PBEsol": 2.52, "RPBE": 1.92}, "at_this_coverage": {"r²SCAN": {"J_m2": 0.45, "percent_of_the_clean_work": 10.3}}, "agreement": "The methods agree on the sign. In r²SCAN, PBEsol and RPBE it raises the work of this parting, which isn't the easiest. They span 0.60 eV, or 24% of the largest."}, "notes_on_the_results": {"doubts": ["In r²SCAN, PBEsol and RPBE, on the faces, the cell without the guest is magnetic, and the guest can change its moments.", "The clean MoSi2 parts more easily within itself, so this isn't where the joint would break, and its own atoms may also gain by staying on the other face."]}}, "structure": {"about": "The lowest form at the interface, relaxed in r²SCAN, in Å, from the guest outwards. The interface is normal to z.", "cell": [[9.035, 0.0, 0.0], [4.496, 7.837, 0.0], [1.122, 0.65, 23.159]], "atoms": "Ta 0.00 0.00 0.00; Mo 2.32 -1.24 -0.04; Si -0.21 -2.63 0.15; Si 2.19 1.49 0.10; Mo -2.35 -1.24 -0.13; Mo 1.09 0.75 -2.36; Si -2.30 1.39 -0.28; Mo -0.06 2.70 -0.12; Si -1.22 -0.58 -2.35; Ti -0.85 -1.23 2.38; Ti 0.67 1.41 2.36; Si 1.08 -1.85 -2.23; Si -1.18 2.05 -2.36; Ti 2.12 -1.19 2.48; Ti -2.36 1.37 2.22; N -0.85 0.53 3.47; Si 3.34 -0.58 -2.29; Mo -1.17 -3.18 -2.35; N 0.64 -2.10 3.50; N 2.16 0.55 3.49; Si 1.03 3.34 -2.39; Mo -3.47 0.74 -2.35; Si 2.24 -3.87 0.03; Si 4.51 0.12 0.01; Ti 0.69 -3.82 2.31; Si -2.34 -3.86 -0.32; Ti 3.67 1.37 2.30; Si 3.33 2.05 -2.32; Si -3.45 -1.88 -2.33; Si -0.05 0.09 -4.59; N -2.37 -2.10 3.44; Ti -3.91 -1.21 2.28; N 0.65 3.16 3.44; Ti 0.64 -0.34 4.70; Ti -2.34 -3.82 2.17; N -3.86 0.52 3.44; Ti -2.37 -0.34 4.62; Mo 4.45 2.69 -0.10; N -2.36 3.13 3.43; Si -4.52 -2.61 0.06; Mo 2.20 -1.21 -4.58; Ti -0.87 2.27 4.62; Si -0.06 -2.52 -4.59; Si 2.18 1.39 -4.60; Mo -2.32 -1.22 -4.59; Mo -0.08 2.70 -4.60; Si -2.35 1.39 -4.60; Ti -0.85 -2.97 4.66; Ti 2.16 2.27 4.66; N 3.66 3.13 3.43; Ti 2.16 -2.96 4.68; Ti 3.68 -0.34 4.67; N -0.86 -1.23 5.90; N 0.67 1.41 5.90; Si -2.29 -3.82 -4.59; N 2.17 -1.21 5.93; N -2.36 1.40 5.86; Si -4.58 0.10 -4.60; Ti -3.85 -2.96 4.64; N -5.36 -2.09 3.48; Si 5.57 3.36 -2.31; Mo -5.71 -3.18 -2.31; Mo 4.45 2.70 -4.60; Mo 1.05 0.74 -6.85; Si -4.60 -2.53 -4.58; Ti -5.38 -3.79 2.32; Si -1.22 -0.57 -6.86; N 3.66 1.41 5.89; N -3.85 -1.23 5.89; Si 1.08 -1.86 -6.83; Ti -0.83 0.52 7.09; N -0.85 4.01 5.89; Si -1.21 2.05 -6.84; Ti 5.18 2.26 4.60; N 2.15 4.01 5.89; Ti 0.68 -2.08 7.17; Ti 2.16 0.52 7.18; Si 3.31 -0.57 -6.84; Mo -1.19 -3.17 -6.84; Si 1.03 3.35 -6.84; Mo -3.46 0.74 -6.86; Ti -2.34 -2.09 7.13; Ti 0.65 3.14 7.14; Si 3.33 2.05 -6.86; Si -3.45 -1.86 -6.86; Ti -3.88 0.52 7.09; Ti -2.36 3.16 7.09; N 0.66 -0.34 8.34; Ti 3.66 3.14 7.13; N -2.35 -0.36 8.28; N -0.83 2.28 8.28; N 5.15 4.01 5.89; N -0.84 -2.96 8.34; N 2.16 2.27 8.35; Si -6.82 -3.82 -4.57; N 2.18 -2.96 8.34; Si -0.08 0.09 -9.11; N 3.68 -0.34 8.34; Ti -5.36 -2.09 7.18; Si -0.09 -2.53 -9.05; Mo 2.20 -1.20 -9.08; Si 5.55 3.34 -6.85; Mo -5.71 -3.17 -6.84; Mo -0.10 2.70 -9.08; Si 2.17 1.39 -9.12; Mo -2.34 -1.21 -9.12; Ti -0.85 -1.20 9.45; Si -2.35 1.39 -9.17; Ti 0.62 1.39 9.49; Ti -2.36 1.39 9.25; N -3.85 -2.96 8.35; Ti 2.19 -1.21 9.55; N 5.16 2.27 8.28; Si -2.30 -3.81 -9.05; Si -4.59 0.10 -9.16; Ti 3.70 1.39 9.49; Ti -3.84 -1.19 9.49; Ti -0.87 3.98 9.49; Mo 4.43 2.70 -9.12; Si -4.59 -2.52 -9.12; Ti 2.15 4.00 9.58; Si 1.03 -1.88 -11.13; Mo 1.04 0.74 -11.31; Ti 5.18 3.99 9.45; Si -1.20 -0.60 -11.43; Si 1.05 3.37 -11.11; Si -1.15 2.09 -11.45; Mo -1.20 -3.17 -11.29; Si 3.27 -0.58 -11.42; Mo -3.48 0.75 -11.39; Si -6.84 -3.83 -9.11; Si 3.25 2.11 -11.46; Si -3.44 -1.93 -11.46; Mo -5.73 -3.17 -11.31; Si 5.52 3.39 -11.43"}, "run_times": ["relaxations with the learned potential PET-MAD, which propose the guest's sites, 3 runs (81 to 135 atoms): 49 to 160 s each on 16 vCPUs (AMD EPYC, Intel Xeon).", "r²SCAN relaxation, 12 runs (81 to 135 atoms): 67 to 727 s each on 8 vCPUs (AMD EPYC, AMD EPYC 9755).", "r²SCAN single point, with a search for lower electronic states, in the DFT code, 4 runs (81 atoms): 225 to 371 s each on 8 vCPUs (AMD EPYC, AMD EPYC 9755).", "PBEsol stresses of the perfect crystal, for its lattice, in the DFT code (3 atoms): 20 s on 16 vCPUs (AMD EPYC).", "PBEsol single point, with a search for lower electronic states, in the DFT code, 4 runs (81 atoms): 60 to 204 s each on 8 vCPUs (AMD EPYC, AMD EPYC 9755).", "RPBE stresses of the perfect crystal, for its lattice, in the DFT code (3 atoms): 19 s on 16 vCPUs (AMD EPYC).", "RPBE single point, with a search for lower electronic states, in the DFT code, 4 runs (81 atoms): 99 to 208 s each on 8 vCPUs (AMD EPYC, AMD EPYC 9755).", "r²SCAN single point, with a search for lower electronic states, in the DFT code, 2 runs (135 atoms): 37 to 137 s each on one H200.", "r²SCAN single point, with a search for lower electronic states, in the DFT code, 7 runs (135 atoms): 396 to 618 s each on 16 vCPUs (AMD EPYC, Intel Xeon 6975P-C).", "PBEsol single point, with a search for lower electronic states, in the DFT code (135 atoms): 222 s on 16 vCPUs (AMD EPYC).", "PBEsol single point, with a search for lower electronic states, in the DFT code, 2 runs (135 atoms): 19 to 51 s each on one H200.", "RPBE single point, with a search for lower electronic states, in the DFT code (135 atoms): 236 s on 16 vCPUs (AMD EPYC).", "RPBE single point, with a search for lower electronic states, in the DFT code, 6 runs (135 to 432 atoms): 21 to 55 s each on one H100.", "r²SCAN relaxation (135 atoms): 44 s on one H200.", "r²SCAN relaxation, 3 runs (135 atoms): 1,215 to 1,492 s each on 16 vCPUs (Intel Xeon, Intel Xeon 6975P-C).", "r²SCAN relaxation, 4 runs (135 to 432 atoms): 20 to 72 s each on one H100.", "r²SCAN single point, with a search for lower electronic states, in the DFT code, 5 runs (135 to 432 atoms): 51 to 156 s each on one H100.", "PBEsol single point, with a search for lower electronic states, in the DFT code, 4 runs (135 to 432 atoms): 21 to 62 s each on one H100.", "rev-vdW-DF2 stresses of the perfect crystal, for its lattice, in the DFT code (3 atoms): 36 s on 16 vCPUs (Intel Xeon).", "rev-vdW-DF2 single point, with a search for lower electronic states, in the DFT code, 2 runs (81 atoms): 104 to 112 s each on 8 vCPUs (AMD EPYC).", "rev-vdW-DF2 single point, with a search for lower electronic states, in the DFT code, 2 runs (432 atoms): 31 to 34 s each on one H100."]}